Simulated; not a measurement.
{"formula": "Ti2Ni9Al", "space_group": "P4/mmm", "property": "phonon-limited electrical resistivity", "method": {"name": "An attempt at harmonic phonons and their coupling to the electrons by linear response in r²SCAN, without spin–orbit coupling, and then at the Boltzmann equation, whose result our own script scales to the converged plasma energy", "program": "dft", "known_error": "In our tests it gave 0.35 to 1.6 times the measured resistivities of 37 compounds, and typically 0.85 times."}, "notes": ["The DFT code relaxed the crystal again in r²SCAN, where its volume is the same. Linear response gave its harmonic phonons and their coupling to the electrons, on a mesh that stands for a supercell 14 Å wide. The electrons' smearing of 0.4 eV, with which the phonons were calculated, can hide a weak charge-density wave. For the sums over the Fermi surface, the phonons and their coupling were interpolated onto a much denser mesh."], "caution": "Some of these results are doubtful; see the notes after them.", "structure": {"cell": {"a": 3.561, "c": 10.622}, "sites": [["Ti", "2g", 0, 0, 0.3296], ["Ni", "1c", 0.5, 0.5, 0], ["Ni", "2e", 0, 0.5, 0.5], ["Ni", "2h", 0.5, 0.5, 0.3318], ["Ni", "4i", 0, 0.5, 0.1641], ["Al", "1a", 0, 0, 0]], "relaxed_in": "r²SCAN", "starting_structure": "a calculated one from the Alexandria database"}, "values": {"resistivity_300K_microohm_cm": null}, "ground_state": {"method": "r²SCAN", "program": "dft", "energy_above_hull_meV_per_atom": 1, "magnetic_order": "ferromagnetic", "kind_of_order_is_decided_in_this_method": false}, "notes_on_the_results": {"notes": ["No value is given. The ground state has moments, which a run in PBEsol didn't keep, and this calculation is of the crystal without them.", "The run's numbers follow all the same. They may be far off.", "By the Boltzmann equation, phonons give a perfect crystal 20.0 μΩ cm at 300 K, as the inverse of its mean conductivity. It is 19.2 in the plane of a and b, and 21.9 along c.", "Carriers, in r²SCAN: a plasma energy of 2.53 eV, 0.65 states per eV per atom at the Fermi level, and a root mean square speed of 0.21 × 10⁶ m/s. The plasma energy is a root mean square over directions. It is 2.58 in the plane of a and b, and 2.43 along c.", "Scattering: λ = 0.12, and λ_tr = 0.12 with each collision counted by how much it turns the current. Half of λ_tr comes from phonons under 24.5 meV. The lifetime, by Drude's formula, is 38.1 fs.", "In μΩ cm, the resistivity is 1207 λ_tr over the square of the plasma energy in eV, times 0.93 for how fully 300 K excites the phonons, and times 0.93 for the rest: the current favours the states that scatter least, and the bands change within kT of the Fermi level. With only the temperature and the phonons' excitation changed, as in Ziman's formula, it rises by 0.383% per K at 300 K, and falls to 2.28 μΩ cm at 77 K, where that formula errs high. Half of the resistivity at 77 K comes from phonons under 19.9 meV.", "The mean free path, weighted by the current, is 19.2 nm. A square wire 8 nm wide along a, the best of three directions at right angles, would have 39.0 μΩ cm, if its walls scatter every electron diffusely. Wires in other directions may differ: in our two tests on cubic metals, they gave up to 7% more in NiAl, and about twice as much in ReO₃.", "By Drude's formula, the resistivity is scaled from the plasma energy on the Fermi surface's mesh to the converged one. The mean free path isn't scaled, and its change with the mesh isn't given. With an eighth of the points on the mesh for the Fermi surface, the resistivity comes out within 1%, and the wire's differs by under 1%. The full mesh's density of states is within 3% of the converged one. The phonons' own mesh wasn't refined. At q = (0, 0, 0.5), q = (0.5, 0, 0.5) and q = (0.5, 0.5, 0.5) in the reciprocal axes of the cell that is given, where a distortion would double the primitive cell, the phonons are merely interpolated, so an instability there could be missed.", "The remaining notes are on the crystal's structure and ground state.", "The magnetic order is undecided, since the lowest states are too close to rank with confidence. DFT often gives a metal weak moments that the real one lacks, so this one's may not be real."]}, "run_times": {"this_property": ["r²SCAN single point, 2 runs (12 atoms): 5 s (100 k-points) and 16 s (726 k-points) on 4 vCPUs (Intel Xeon).", "r²SCAN relaxation (12 atoms, 288 k-points, 5 steps): 15 s on 16 vCPUs (Intel Xeon).", "r²SCAN DFPT electron–phonon coupling with its ground state, Boltzmann resistivity and Eliashberg equations (12 atoms, 128 k-points, 16-point q-mesh, 3,456-point fine k- and q-mesh): 36 min on 60 vCPUs (Intel Xeon).", "Together these used 36 vCPU-hours."]}}